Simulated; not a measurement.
{"formula": "YBiO4", "space_group": "P2/c", "property": "band gap", "method": {"name": "HSE06, without phonons or spin–orbit coupling, but for the values that name the coupling", "program": "dft", "known_error": "In our tests on 150 semiconductors to which it gave 1 to 4 eV, HSE06 missed the measured gap by 0.3 eV on average, and was up to about 1 eV too narrow in ionic ones."}, "notes": ["The change that spin–orbit coupling makes to the gap is from HSE06 made self-consistent with it.", "Coordinates of k are in the reciprocal axes of the conventional cell."], "structure": {"cell": {"a": 5.251, "b": 5.509, "c": 5.469, "beta": 94.42}, "sites": [["Y", "2e", 0, 0.234, 0.25], ["Bi", "2f", 0.5, 0.7144, 0.25], ["O", "4g", 0.2441, 0.0594, 0.5711], ["O", "4g", 0.253, 0.4507, 0.9782]], "relaxed_in": "r²SCAN", "starting_structure": "a calculated one, made by putting other elements into a structure from the Materials Project or the Crystallography Open Database and relaxing it with the learned potential PET-OMat"}, "values": {"band_gap_eV": 2.16, "gap_type": "indirect", "valence_top_at": "zone-boundary point k = (0, 0.5, 0)", "conduction_bottom_at": "Γ", "least_direct_gap_eV": 2.22, "least_direct_gap_at": "Γ", "band_gap_with_spin_orbit_eV": 2.2, "least_direct_gap_with_spin_orbit_eV": 2.26}, "ground_state": {"method": "r²SCAN", "program": "dft", "energy_above_hull_meV_per_atom": 0, "band_gap_eV": 1.18, "band_gap_with_spin_orbit_eV": 1.21, "magnetic_order": "none"}, "run_times": {"this_property": ["HSE06 single point with band energies (12 atoms, 90 k-points, bands at 1 k-point): 37 s on 16 vCPUs (AMD EPYC).", "HSE06 single point (12 atoms, 24 k-points): 23 s on 16 vCPUs (Intel Xeon).", "HSE06+SOC single point (12 atoms, 24 k-points): 78 s on 16 vCPUs (AMD EPYC).", "Together these used 37 vCPU-minutes."]}}